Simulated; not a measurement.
{"formula": "LaAl2AmO6", "space_group": "Imm2", "property": "magnetic ordering temperature, exchange couplings and magnons", "method": {"name": "r²SCAN fit to collinear orders' energies, with a classical Monte Carlo", "program": "The DFT code and UppASD 6.0.2", "known_error": "Our tests had too few crystals with such spins to give its error."}, "notes": ["These values belong to the calculated collinear order, which may well not be the real one, and another order would have others.", "The couplings are from the energies of collinear orders, with the relaxed crystal held. 26 runs were made, in cells of up to 40 atoms. The k-meshes have 96 to 200 points.", "The Curie–Weiss temperature is much rougher than an ordering temperature, and can have the wrong sign where couplings compete.", "With the same couplings, quantum spins S would have mean-field and Curie–Weiss temperatures (S + 1)/S times as large as these classical ones.", "The remaining notes are on the crystal's structure and ground state.", "Nearly all the compounds of Am from which the hull is built are copies of like elements' compounds, so a missing competing phase is likelier than usual.", "A partly filled 5f shell has several states in r²SCAN, and a calculation can end in one that is up to 0.1 eV per atom above the lowest, with another gap and another ranking of the magnetic orders. In our tests against measurement, r²SCAN bound trivalent americium too weakly, by about 0.8 eV for each Am atom, and tetravalent by 0.4. So it can make americium divalent where it really isn't.", "The ground state's moments on americium are the spins alone, without the orbital moments that spin–orbit coupling brings. In trivalent americium, the usual kind, the orbital moment cancels the spin, so americium may really have no moment.", "r²SCAN puts the filled 5f levels of americium too high and the empty ones too low, so the real gap may be much wider than r²SCAN's, as it was by 1.5 to 2 eV in our tests of three dioxides.", "r²SCAN can choose the wrong magnetic order, or give one to a crystal that really has none."], "caution": "Some of these results are doubtful; see the notes after them.", "structure": {"cell": {"a": 5.34, "b": 7.491, "c": 5.374}, "sites": [["La", "2a", 0, 0, 0], ["Al", "4d", 0, 0.25, 0.5001], ["Am", "2b", 0, 0.5, 0.9957], ["O", "2a", 0, 0, 0.5468], ["O", "2b", 0, 0.5, 0.4455], ["O", "8e", 0.2468, 0.2765, 0.7536]], "relaxed_in": "r²SCAN", "starting_structure": "a guess, made by putting other elements into another crystal's structure, with its cell estimated from like compounds, by learned potentials and a fit to DFT's volumes"}, "values": {"curie_temperature_K": null}, "ground_state": {"method": "r²SCAN", "program": "dft", "energy_above_hull_meV_per_atom": 12, "magnetic_order": "ferromagnetic"}, "notes_on_the_results": {"notes": ["The fit is too poor for any of the figures below to be given as a value. Such a misfit comes from couplings of more than two spins, from orbitals that are filled differently in different orders, or from longer couplings than could be fitted.", "They are fitted to E = −Σ J e·e over pairs of unit vectors, so a positive J favours parallel spins. There are 7 couplings, out to 9.2 Å, which take in those of longer bonds. Of the couplings, 5 are too small to tell from none, and taken as none. The fit misses the energies by 14 meV per spin, where those energies span 110 meV per spin. The spins are Am 6.0 μB, by the orders' net moments. In this method it is a metal, whose couplings can reach much further than these cells show, so the fit is rougher than an insulator's. Spin–orbit coupling is left out, and the functional describes the f moments of Am badly, so what follows may be far from the truth.", "The chief couplings in meV, each with the first atom's number of such neighbours: Am–Am +8.1 (8 at 5.33 Å), −12.4 (2 at 7.49 Å).", "All of one atom's couplings add up to: Am +40.1 meV.", "Cooled in UppASD, the model ends in a spiral with a period of about 26 Å, 2.9 meV per spin below this order. That gain is 12.8% of the cooled state's energy. In that state the Am–Am pairs at 5.33 Å that are parallel in this order have a mean cosine of +0.62, and the Am–Am pairs at 7.49 Å that are parallel in this order have a mean cosine of −0.22. The gain is under twice what the fit misses its own energies by, so it doesn't show which state is really lower.", "In a classical Monte Carlo (UppASD) the cooled state orders at 102 K, against 173 K in mean field. That state isn't the collinear order that was calculated. The Curie–Weiss temperature is +155 K."]}, "run_times": {"this_property": ["r²SCAN single point, 26 runs (spin-polarised): from 13 s (20 atoms, 200 k-points) to 3.7 min (40 atoms, 96 k-points) on 16 vCPUs, summing to 45 min.", "UppASD, classical Heisenberg Monte Carlo temperature scan with the model's ground state (1 spin and 5 couplings per cell, supercells of some thousands of spins): 19 s on 16 vCPUs (Intel Xeon).", "Together these used 12 vCPU-hours."]}}